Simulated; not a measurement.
{"formula": "Ba3Hf2TiO9", "space_group": "P-3m1", "property": "surface energy and band edges", "of": {"face": "(1 0 -1 0)", "terminations": ["half a plane of O, with BaTiO at 0.82 Å beneath it as cut", "half a plane of O, with BaHfO at 0.85 Å, 2 O at 1.70 Å and BaHfO at 2.56 Å beneath it as cut"]}, "method": {"name": "r²SCAN on a slab, with HSE06 for the band edges that are marked so", "program": "dft", "known_error": "In our tests on ten faces, ionisation energies were on average 0.4 eV off in HSE06 and 0.8 in r²SCAN, and up to 1.1 and 1.7 too low (MgO), and seven faces' affinities 0.3 and 0.4 eV off on average, and up to 0.9 and 1.2; the surface energy is untested."}, "notes": ["The cut leaves half of one plane on each side, and a face that ends in a whole plane can have very different values.", "The cut breaks 24.1 Ba–O (2.89 to 2.93 Å), 4.8 Hf–O (2.08 to 2.10 Å) and 4.8 Ti–O (1.99 Å) bonds per nm², for the two new faces together.", "The slab's two sides differ, so its energy and stress are their means, and any pair of numbers is in the order of the terminations.", "The slab is bare and stoichiometric. A learned potential (PET-OMat) chose its cut and starting positions, from which r²SCAN relaxed it, with its middle held. A reconstruction may have been missed.", "The values leave out spin–orbit coupling.", "The remaining notes are on the crystal's structure and ground state.", "In a wide-gap oxide of Ti, V, Nb, Ta, Mo or W, the gap in r²SCAN is typically 0 to 15% below the measured edge of absorption, by our tests."], "caution": "Some of these results are doubtful; see the notes after them.", "structure": {"cell": {"a": 5.816, "c": 7.128}, "sites": [["Ba", "1a", 0, 0, 0], ["Ba", "2d", "1/3", "2/3", 0.3363], ["Hf", "2d", "1/3", "2/3", 0.8284], ["Ti", "1b", 0, 0, 0.5], ["O", "3e", 0.5, 0, 0], ["O", "6i", 0.162, 0.838, 0.6606]], "relaxed_in": "r²SCAN", "starting_structure": "a calculated one from the Alexandria database", "slab": {"atoms": 60, "thickness_A": 20.1, "surface_cell": {"a": 5.82, "b": 7.13, "gamma": 90.0}}}, "values": {"mean_surface_energy_J_per_m2": 1.27, "ionisation_energy_eV": [6.07, 6.45], "electron_affinity_eV": [2.95, 3.34], "ionisation_energy_hse06_eV": [6.8, 7.18], "electron_affinity_hse06_eV": [2.59, 2.97], "mean_tensile_surface_stress_averaged_over_directions_N_per_m": -0.2, "outer_atoms_move_out_from_slab_middle_A": [{"O": 0.29}, {"O": 0.39}]}, "ground_state": {"method": "r²SCAN", "program": "dft", "energy_above_hull_meV_per_atom": 5, "magnetic_order": "none"}, "notes_on_the_results": {"notes": ["Relaxing moves O atoms by up to 1.5 Å, so the values are of a face that has rearranged, and may no longer end as it was cut."]}, "run_times": {"this_property": ["The learned potential PET-OMat, first guess at the structure, which DFT may not use (15 atoms): 8 s on 4 vCPUs (Intel Xeon).", "The learned potential PET-OMat, screening and relaxations of candidate slabs, 4 runs (at most 128 atoms): from 45 s (1 face) to 7.4 min (13 faces) on 16 vCPUs, summing to 11 min.", "r²SCAN single point, 12 runs (cell with vacuum): from 15 s (45 atoms, 6 k-points) to 83 s (75 atoms, 16 k-points) on 16 vCPUs, summing to 7.8 min.", "r²SCAN single point, 5 runs: from 23 s (15 atoms, 72 k-points) to 33 s (15 atoms, 96 k-points) on 4 vCPUs, summing to 2.4 min.", "r²SCAN relaxation in a fixed cell, 8 runs (cell with vacuum): from 27 s (45 atoms, 9 k-points, 5 steps) to 82 s (90 atoms, 6 k-points, 11 steps) on 16 vCPUs, summing to 8.1 min.", "r²SCAN single point with band energies, 4 runs (cell with vacuum): from 85 s (60 atoms, 12 k-points, bands at 29 k-points) to 2.6 min (90 atoms, 8 k-points, bands at 18 k-points) on 16 vCPUs (AMD EPYC), summing to 8.2 min.", "r²SCAN single point with band energies (15 atoms, 36 k-points, bands at 1 k-point): 12 s on 4 vCPUs (Intel Xeon).", "HSE06 single point with band energies (15 atoms, 36 k-points, bands at 1 k-point): 13 s on 16 vCPUs (AMD EPYC).", "HSE06 single point, 4 runs (cell with vacuum): from 70 s (45 atoms, 6 k-points) to 3.9 min (60 atoms, 3 k-points) on 16 vCPUs, summing to 8.7 min.", "Together these used 12 vCPU-hours.", "These runs were for 4 cuts of its faces together."]}}